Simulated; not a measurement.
{"formula": "LaRhAu2", "space_group": "I4/mmm", "property": "relaxed structure and formation energy", "method": {"name": "r²SCAN", "program": "dft", "known_error": "On alloys and other crystals with few anions or none in our tests, it missed measured formation enthalpies by 0.05 eV per atom and volumes by 1.5% on average. Its competing phases and elements may have used any of our builds. Put on one zero, their energies agreed within 0.13 meV per atom in nine of ten, but about one magnetic run in fifty ended in another state."}, "notes": ["A learned potential took the relaxation's first steps, and DFT finished it. No distortion of lower symmetry was looked for, except any that an order of spins or orbitals brings, so the crystal may be unstable against one.", "The values with spin–orbit coupling rest on a further run, with no atom moved. All the others leave it out.", "The hull is built from a list of measured and predicted phases of these elements, in the same method. Most of those were relaxed by a learned potential and then loosely by DFT, which in a few left the potential's cell as it was.", "In our tests the cohesive energies of 22 transition metals missed by 0.4 eV per atom on average, and a compound carries its elements' errors in proportion.", "The states at the Fermi level are averaged over about 0.1 eV.", "The formation energy is relative to double hcp La, fcc Rh and fcc Au.", "Our list of phases has no other structure of this formula, so none was compared."], "structure": {"cell": {"a": 4.035, "c": 9.734}, "sites": [["La", "2a", 0, 0, 0], ["Rh", "2b", 0, 0, 0.5], ["Au", "4d", 0, 0.5, 0.25]], "relaxed_in": "r²SCAN", "before_relaxation": {"source": "a calculated one from the Alexandria database", "space_group": "I4/mmm", "cell": {"a": 4.084, "c": 9.691}, "sites": [["La", "2a", 0, 0, 0], ["Rh", "2b", 0, 0, 0.5], ["Au", "4d", 0, 0.5, 0.25]]}}, "values": {"formation_energy_eV_per_atom": -0.618, "energy_above_hull_meV_per_atom": 87, "cohesive_energy_eV_per_atom": 4.67, "band_gap_eV": 0.0, "states_at_fermi_level_per_eV_per_atom": 0.2, "unenhanced_sommerfeld_coefficient_mJ_per_K2_per_mol_of_atoms": 0.47, "density_g_per_cm3": 13.33, "volume_Å3_per_atom": 19.81, "magnetic_order": "none", "formation_energy_with_spin_orbit_eV_per_atom": -0.623, "band_gap_with_spin_orbit_eV": 0.0, "states_at_fermi_level_with_spin_orbit_per_eV_per_atom": 0.19, "dimensions_of_bonding": 3, "is_polar": false, "nearest_neighbours_Å": {"Au–Au": 2.85, "La–Rh": 2.85}, "neighbours": {"La": "4 Rh at 2.85 Å and 8 Au at 3.16 Å [cuboctahedron]", "Rh": "4 La at 2.85 Å and 8 Au at 3.16 Å [cuboctahedron]", "Au": "4 Au at 2.85 Å, 4 La at 3.16 Å and 4 Rh at 3.16 Å [cuboctahedron]"}, "lowest_mixture_of_other_formulas": [{"formula": "La2Rh3Au4", "space_group": "Fmmm", "share_of_atoms": 0.45, "formation_energy_eV_per_atom": -0.635, "structure_is_by_analogy": true}, {"formula": "LaAu3", "space_group": "P2_1/m", "share_of_atoms": 0.4, "formation_energy_eV_per_atom": -0.774, "structure_is_from": "our own calculations"}, {"formula": "LaRh2", "space_group": "Fd-3m", "share_of_atoms": 0.15, "formation_energy_eV_per_atom": -0.731, "structure_is_from": "the Materials Project"}], "energy_above_that_mixture_meV_per_atom": 87}, "notes_on_the_results": {"notes": ["No lower state came from starting with parallel spins."]}, "run_times": {"relaxation_and_ground_state": ["The learned potential PET-MAD, first guess at the structure, which DFT may not use (4 atoms): 19 s on 4 vCPUs (AMD EPYC).", "r²SCAN single point, 4 runs (4 atoms): from 8 s (400 k-points, light settings) to 12 s (400 k-points, spin-polarised, light settings) on 4 vCPUs (Intel Xeon), summing to 42 s.", "r²SCAN relaxation (4 atoms, 512 k-points, 5 steps): 19 s on 4 vCPUs (Intel Xeon).", "r²SCAN relaxation (4 atoms, 3,087 k-points, 4 steps): 14 s on 16 vCPUs (Intel Xeon).", "r²SCAN single point with band energies (4 atoms, 576 k-points, bands at 284 k-points): 21 s on 4 vCPUs (Intel Xeon).", "r²SCAN single point with density of states (4 atoms, 1,728 k-points): 28 s on 4 vCPUs (Intel Xeon).", "r²SCAN+SOC single point with density of states (4 atoms, 1,728 k-points): 19 s on 16 vCPUs (Intel Xeon).", "Together these used 17 vCPU-minutes."]}}